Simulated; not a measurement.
{"formula": "RbLa9Ir4O24", "space_group": "I4/m", "property": "magnetic ground state among collinear orders", "method": {"name": "r²SCAN", "program": "dft", "known_error": "On insulators without a U in our tests, it told rightly whether a magnet has a net moment or is an antiferromagnet in 124 of 135, missed measured ordered moments by 0.4 μB on average, and gave an order to 9 of 22 that really have none. Its competing phases and elements may have used any of our builds. Put on one zero, their energies agreed within 0.13 meV per atom in nine of ten, but about one magnetic run in fifty ended in another state."}, "notes": ["The moments are spins alone, and a site's is that within a sphere whose radius is about 0.4 of its atom's shortest bond. That holds only a third to three quarters of a 4d or 5d ion's spin.", "A label such as Ir1 counts that element's sites, in the structure's order.", "The values with spin–orbit coupling rest on a further run, with no atom moved and the spins started along c. All the others leave it out.", "The ground state's band edges weren't searched for again with spin–orbit coupling, so its gap with that may be too wide. The ground state's two gaps alone don't show whether spin–orbit coupling has inverted the bands.", "The magnetic orders were compared without spin–orbit coupling, which is strong on Ir, and can change which is lowest."], "caution": "Some of these results are doubtful; see the notes after them.", "structure": {"cell": {"a": 7.729, "c": 17.964}, "sites": [["Rb", "2a", 0, 0, 0], ["La", "2b", 0, 0, 0.5], ["La", "16i", 0.1824, 0.3161, 0.3552], ["Ir", "4c", 0, 0.5, 0], ["Ir", "4e", 0, 0, 0.2603], ["O", "4e", 0, 0, 0.1512], ["O", "4e", 0, 0, 0.3728], ["O", "8h", 0.2074, 0.633, 0], ["O", "16i", 0.0602, 0.7554, 0.2656], ["O", "16i", 0.0987, 0.3675, 0.0879]], "relaxed_in": "r²SCAN", "starting_structure": "a measured one from the Crystallography Open Database"}, "values": {"magnetic_order": "antiferromagnetic", "kind_of_order_is_decided_in_this_method": true, "net_moment_μB_per_formula_unit": 0.0, "site_moments_μB": {"Ir1": [0.77, -0.77], "Ir2": [0.81, -0.81], "O1": [0.12, -0.12], "O3": [0.22, -0.22], "O4": [0.2, -0.2, 0.09, -0.09], "O5": [0.04, -0.04]}, "with_spin_orbit": {"sizes_of_spin_moments_μB": {"Ir": 0.72, "O": {"from": 0.02, "to": 0.2}}}, "without_it_on_the_same_k_points": {"sizes_of_spin_moments_μB": {"Ir": 0.79, "O": {"from": 0.03, "to": 0.22}}}, "list_of_orders_from_another_structure_or_filling": [{"order": "the ground state's order (spins opposed in all of the Ir1–Ir1 pairs at 5.47 Å, none of the Ir2–Ir2 pairs at 5.48 Å and half of the Ir1–Ir2 pairs at 5.79 Å)", "energy_meV_per_magnetic_atom": -11.0}, {"order": "spins opposed in all of the Ir1–Ir1 pairs at 5.47 Å, all of the Ir2–Ir2 pairs at 5.48 Å and half of the Ir1–Ir2 pairs at 5.79 Å", "energy_meV_per_magnetic_atom": -10.6}, {"order": "spins opposed in half of the Ir1–Ir1 pairs at 5.47 Å, half of the Ir2–Ir2 pairs at 5.48 Å and half of the Ir1–Ir2 pairs at 5.79 Å", "energy_meV_per_magnetic_atom": -6.3}, {"order": "parallel spins", "energy_meV_per_magnetic_atom": 0}]}, "ground_state": {"method": "r²SCAN", "program": "dft", "energy_above_hull_meV_per_atom": 0}, "notes_on_the_results": {"notes": ["By their coarse meshes of k-points, the list's energies can be several meV off.", "The runs in the list of orders had another structure, spin state or filling of the orbitals than the ground state, so their energies don't measure the coupling of its spins.", "Spins are opposed in all of the Ir1–Ir1 pairs at 5.46 Å and in none of the Ir2–Ir2 pairs at 5.48 Å.", "This is the lowest state found from 12 collinear starts. The list's distances and energies, per Ir, are from rougher runs with fewer k-points, on the structure to which parallel spins first relaxed. With the two compared states relaxed and with the full k-points, this state lies 7.0 meV per Ir below parallel spins. The list leaves out further states, from −3.7 up.", "Parallel spins gain 25 meV per Ir on leaving the crystal's symmetry, under which the electrons share a degenerate level's orbitals equally. That comes from filling some of those orbitals rather than others, together with the distortion, and mostly from the filling if the atoms hardly move. The comparison of the orders allows for it.", "In its magnetic order, a distortion shifts atoms by up to 0.03 Å, which is averaged out in the structure that is given. Before that averaging, Ir2 has 6 O at 1.92 to 2.02 Å.", "Without a U, the gap in r²SCAN of a compound with moments on an open d shell can be several times too narrow.", "By the formula's charges, its Ir has four 5d electrons, and in an octahedron spin–orbit coupling usually leaves such an ion with no moment (J = 0). So the real crystal may well have no moments on Ir, and no order of them. In our tests K₂OsBr₆ and Ba₂YIrO₆ kept their moments even with the coupling, though both are really non-magnetic (Warzanowski et al., doi:10.1103/PhysRevB.108.125120, 2023; and Hammerath et al., arXiv:1707.06027, 2017)."]}}